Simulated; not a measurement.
{"formula": "ScNb5C3", "space_group": "C2/m", "property": "optical response and colour of a metal", "method": {"name": "r²SCAN", "program": "dft", "known_error": "In our tests on 21 metals, its reflectance near 633 nm missed the measured one by 4 percentage points in the median, but by 19 to 28 in copper, TiN and AuAl₂, and in an earlier test by 38 in VN."}, "notes": ["The spectrum is that of independent particles, without local fields or spin–orbit coupling. The free electrons' damping isn't calculated, but taken as 0.1 eV. The transitions between bands are smeared by 0.1 eV, and their lifetimes, which would smooth peaks and dips, are left out.", "A reflectance is a flat surface's at normal incidence, and the colour is that of its mirror reflection in daylight. They and ε are means over polarisations. The film is free-standing and has that mean ε, and the sunlight is AM1.5G. The sphere is far smaller than the wavelength, and a value for a range is a mean over photon energy.", "The lowest plasmon is taken as the first energy at which ε₁ rises through zero with an ε₂ under 2, or under 5 if that zero is sharp. The strongest peak of energy loss can lie far higher. Over 8 eV ε₁ often grazes zero, so the plasmon can be many eV wide, and another zero could have counted. Its energy hasn't been tested against measurement."], "values": {"unscreened_plasma_energy_of_free_electrons_eV": 2.87, "least_unscreened_plasma_energy_over_polarisations_eV": 2.27, "polarisation_of_plasmon_and_onset": "in the direction in which the crystal conducts best", "lowest_plasmon_eV": 20.66, "interband_onset_eV": null, "reflectance_percent": {"450 nm": 49, "550 nm": 50, "633 nm": 51, "650 nm": 51}, "permittivity_at_633_nm": {"ε1": 4.2, "ε2": 20}, "interband_ε2": {"0.5 eV": 74, "0.75 eV": 41, "1 eV": 30, "1.25 eV": 25, "1.5 eV": 22, "2 eV": 19, "3 eV": 14, "5 eV": 10}, "colour_CIELAB": {"L*": 76, "a*": 0, "b*": 1, "C*": 1}, "sunlight_absorbed_by_an_opaque_piece_percent": 45, "daylight_through_a_10_nm_film_percent": 23, "width_of_hyperbolic_range_eV": 0.0, "absorption_of_a_small_sphere_in_water_um2_per_um3": {"400 to 700 nm": 14, "700 to 1350 nm": 5.6}, "mean_interband_ε2_from_800_to_2500_nm": 34}, "structure": {"cell": {"a": 9.847, "b": 7.298, "c": 8.079, "beta": 115.63}, "sites": [["Sc", "4i", 0.1034, 0, 0.3061], ["Nb", "4g", 0, 0.2955, 0], ["Nb", "4i", 0.2343, 0, 0.0303], ["Nb", "4i", 0.4296, 0, 0.6344], ["Nb", "8j", 0.1623, 0.2034, 0.667], ["C", "2a", 0, 0, 0], ["C", "2c", 0, 0, 0.5], ["C", "4i", 0.3327, 0, 0.8334], ["C", "4i", 0.3397, 0, 0.3339]], "relaxed_in": "r²SCAN", "starting_structure": "a calculated one from the Alexandria database"}, "ground_state": {"method": "r²SCAN", "program": "dft", "energy_above_hull_meV_per_atom": 72, "magnetic_order": "none"}, "notes_on_the_results": {"notes": ["The free electrons' plasma energy is 2.87 eV (3.2 at 48° from a, 3.1 along b and 2.3 at 23° from c). The plasmon is given for light polarised in the direction in which the crystal conducts best. That polarisation's ε₁ first rises through zero at 1.51 eV, but with an ε₂ of 19 that is too damped to count as a plasmon. The lowest zero that is sharp, or has little loss, is the plasmon at 20.66 eV.", "For light polarised in the direction in which the crystal conducts best, the ε₂ of the transitions between bands is already over 1 at 0.3 eV, the lowest energy that is looked at, so no onset is given. A clear window, in which it stays under 1 just above the plasmon, is looked for only where the plasmon lies under 5 eV.", "At 633 nm, by axis, ε is −0.12 + 16i at 37° from a, 5.6 + 24i at 12° from c and 7.0 + 19i along b. Depending on the polarisation, the reflectance runs from 49 to 54%, a contrast of 6 points by the unrounded values.", "The absorption of a small sphere of it in water has no strong, clear peak between 0.5 and 5 eV, but rises to 44 μm² per μm³ by 5 eV. The sphere's plasmon needs ε₁ near −3.5 and a small ε₂.", "From 3.14 eV to 4.42 eV, ε₁ is negative for one polarisation and positive for another, and that is the widest of several such stretches. But to count as hyperbolic it has to be larger in size than ε₂ in both, and no such range is 0.05 eV wide. Within that stretch it comes nearest at 3.96 eV, where ε is −1.6 + 11i at 22° from c and 4.1 + 12i at 47° from a."]}, "run_times": {"this_property": ["r²SCAN single point with independent-particle optics (18 atoms, 245 k-points, 232 bands, k·p interpolation between the k-points): 2.3 min on 16 vCPUs (Intel Xeon)."]}}